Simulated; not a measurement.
{"formula": "NaBaSc(BO3)2", "space_group": "R-3", "property": "lattice thermal conductivity", "of": {"temperature_K": 600}, "method": {"name": "the phonons' Boltzmann equation by relaxation times, with three-phonon and isotope scattering, and wave-like tunnelling between branches, on forces from r²SCAN", "program": "The DFT code and phono3py 4.13, with our own scripts for the force constants", "known_error": "In our tests near 300 K, some in PBEsol, crystals that were too anharmonic for this method or had imaginary modes came out at 0.3 to 4 times the measured value."}, "notes": ["The crystal is taken as perfectly ordered, and any mixing of its elements on one kind of site, as in a solid solution, would usually lower the conductivity, and greatly if their masses differ widely.", "An element's sites are numbered in the order in which the structure lists them.", "Wavevectors q are in the reciprocal axes of the conventional cell.", "The remaining notes are on the crystal's structure and ground state.", "The gap in r²SCAN is typically 20 to 30% too narrow, by our tests."], "caution": "Some of these results are doubtful; see the notes after them.", "structure": {"cell": {"a": 5.242, "c": 34.639}, "sites": [["Na", "6c", 0, 0, 0.1235], ["Ba", "6c", 0, 0, 0.3969], ["Sc", "3a", 0, 0, 0], ["Sc", "3b", 0, 0, 0.5], ["B", "6c", 0, 0, 0.204], ["B", "6c", 0, 0, 0.2972], ["O", "18f", 0.0311, 0.5152, 0.37], ["O", "18f", 0.0336, 0.4703, 0.8702]], "relaxed_in": "r²SCAN", "starting_structure": "a calculated one from the Materials Project"}, "values": {"conductivity_W_per_m_K": null}, "ground_state": {"method": "r²SCAN", "program": "dft", "energy_above_hull_meV_per_atom": 0, "magnetic_order": "none"}, "notes_on_the_results": {"notes": ["The conductivity isn't settled, since the fitted force constants give imaginary phonons, among them a long sound wave of 2i cm⁻¹ at q = (0, 0, 1/4) (in the Brillouin zone of R-3), moving the atoms mostly perpendicular to c, with 42% of its kinetic energy on Ba, 31% on O (17% on O1 and 14% on O2) and 13% on Sc, which may be the fit's error or a real instability.", "With the imaginary modes simply left out, phono3py gives 1.3 W/(m K) at 600 K, as a mean over directions, with principal values from 0.66 to 1.7. That is by relaxation times and tunnelling, and without four-phonon scattering. It may be far off, and counts as no value. In our test in DFT, five real crystals with modes of up to 110i cm⁻¹ came out at 0.3 to 1.9 times their measured conductivities.", "In its harmonic spectrum, by frozen waves, a mode at Γ or on the zone's boundary is too soft, beside the calculation's noise, to be sure of its frequency or that it's real."]}, "run_times": {"this_property": ["Drawing of randomly displaced supercells: 1 s on 4 vCPUs (AMD EPYC).", "r²SCAN single point, 54 runs: from 5 s (110 atoms, 2 k-points) to 18 s (88 atoms, 6 k-points) on 16 vCPUs, summing to 11 min.", "r²SCAN single point, 14 runs (66 atoms): from 17 s (3 k-points) to 30 s (4 k-points) on 4 vCPUs (Intel Xeon), summing to 5.7 min.", "r²SCAN DFPT permittivity and Born charges with their ground state (22 atoms, 49 k-points, further k-points of its own for the field's response): 23 s on 16 vCPUs (Intel Xeon).", "phono3py, harmonic phonons, after a fit of force constants to given forces (22 atoms, 243 q-points): 3.5 min on 16 vCPUs (AMD EPYC).", "phono3py, phonon Boltzmann transport by relaxation times with three-phonon scattering, after a fit of force constants to given forces (22 atoms, 243 q-points): 5.0 min on 16 vCPUs (AMD EPYC).", "Together these used 5.6 vCPU-hours."]}}